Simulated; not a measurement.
{"formula": "Ce2I3Cl3", "space_group": "P-6", "property": "magnetic ordering temperature, exchange couplings and magnons", "method": {"name": "r²SCAN+U (U = 1 eV on Ce) fit to collinear orders' energies, with a classical Monte Carlo", "program": "The DFT code and UppASD 6.0.2", "known_error": "Our tests had too few crystals with such spins to give its error."}, "notes": ["These values belong to the calculated collinear order, which may well not be the real one, and another order would have others.", "The couplings are from the energies of collinear orders, with the relaxed crystal held. 17 runs were made, in cells of up to 32 atoms. The k-meshes have 12 to 45 points.", "The Curie–Weiss temperature is much rougher than an ordering temperature, and can have the wrong sign where couplings compete.", "With the same couplings, quantum spins S would have mean-field and Curie–Weiss temperatures (S + 1)/S times as large as these classical ones.", "With a U the couplings and magnons may still be too strong. Classical spins order too low, which can hide that in the temperature.", "An element's sites are numbered as they come in the structure.", "The remaining notes are on the crystal's structure and ground state.", "In our tests on UO₂, CeO₂ and CeF₃, the gap in r²SCAN+U was about 1 to 3 eV too narrow (against the measured gaps in Chen and Kaltsoyannis, J. Phys. Chem. C 126, 11426, 2022; Lukens et al., Chemical Science, 2023; and Itoh et al., Journal of Luminescence, 2009).", "With spin–orbit coupling a gap in r²SCAN+U is usually too narrow, so it needn't be nearer the real one than the gap without.", "r²SCAN+U can choose the wrong magnetic order, or give one to a crystal that really has none."], "caution": "Some of these results are doubtful; see the notes after them.", "structure": {"cell": {"a": 8.19, "c": 4.427}, "sites": [["Ce", "1a", 0, 0, 0], ["Ce", "1d", "1/3", "2/3", 0.5], ["I", "3j", 0.0093, 0.4191, 0], ["Cl", "3k", 0.0095, 0.7681, 0.5]], "relaxed_in": "r²SCAN+U (U = 1 eV on Ce)", "starting_structure": "a calculated one from the Open Quantum Materials Database"}, "values": {"curie_temperature_K": null}, "ground_state": {"method": "r²SCAN+U", "program": "dft", "energy_above_hull_meV_per_atom": 29, "magnetic_order": "ferromagnetic", "kind_of_order_is_decided_in_this_method": false}, "notes_on_the_results": {"notes": ["Because of the f moments of Ce, none of the figures below is given as a value.", "They are fitted to E = −Σ J e·e over pairs of unit vectors, so a positive J favours parallel spins. There are 7 couplings, out to 8.9 Å, which take in those of longer bonds. Of the couplings, 4 are too small to tell from none, and taken as none. The fit has no separate term for one bond within that reach, at 8.85 Å, so its coupling is either missing or taken in by others. The model lacks a coupling between spins two steps apart along a row of neighbours, at 8.9 Å. The fit misses the energies by 0.00 meV per spin, where those energies span 0.20 meV per spin. The spins are Ce1 1.0 and Ce2 1.0 μB, by the orders' net moments. Spin–orbit coupling is left out, and the functional describes the f moments of Ce badly, so what follows may be far from the truth. One of the orders lies 0.12 meV per spin below the calculated order.", "The chief couplings in meV, each with the first atom's number of such neighbours: Ce1–Ce1 −0.09 (2 at 4.43 Å); Ce2–Ce2 −0.07 (2 at 4.43 Å); Ce1–Ce2 +0.01 (6 at 5.22 Å).", "All of one atom's couplings add up to: Ce1 −0.10, Ce2 −0.07 meV.", "Cooled in UppASD, the model ends in a spiral or canted state, 0.12 meV per spin below this order. In that state the Ce1–Ce1 pairs at 4.43 Å that are parallel in this order have a mean cosine of −1.00, and the Ce2–Ce2 pairs at 4.43 Å that are parallel in this order have a mean cosine of −1.00.", "In a classical Monte Carlo (UppASD) the cooled state orders at 0.08 K, against 0.68 K in mean field. That state isn't the collinear order that was calculated. Many other orders have almost the same energy, and the order in which the simulated sample began may only be frozen in, so the Monte Carlo's figure is an upper bound. The Curie–Weiss temperature is −0.32 K for these classical spins.", "The remaining notes are on the crystal's structure and ground state.", "The magnetic order is undecided, since the lowest states are too close to rank with confidence.", "The gap depends on the order: in r²SCAN+U and on the same k-points, another state, with opposed spins and no net moment, has a gap that is 0.12 eV wider."]}, "run_times": {"this_property": ["r²SCAN+U single point, 8 runs (spin-polarised): from 2.0 min (16 atoms, 24 k-points) to 7.7 min (32 atoms, 12 k-points) on 16 vCPUs (Intel Xeon), summing to 39 min.", "r²SCAN+U single point, 9 runs (spin-polarised): from 74 s (8 atoms, 45 k-points) to 8.2 min (16 atoms, 24 k-points) on 4 vCPUs (Intel Xeon), summing to 43 min.", "UppASD, classical Heisenberg Monte Carlo temperature scan with the model's ground state (2 spins and 8 couplings per cell, supercells of some thousands of spins): 25 s on 16 vCPUs (Intel Xeon).", "Together these used 14 vCPU-hours."]}}